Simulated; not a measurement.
{"formula": "NbCoPd", "space_group": "Cmcm", "property": "optical response and colour of a metal", "method": {"name": "r²SCAN", "program": "dft", "known_error": "In our tests on 21 metals, its reflectance near 633 nm missed the measured one by 4 percentage points in the median, but by 19 to 28 in copper, TiN and AuAl₂, and in an earlier test by 38 in VN."}, "notes": ["The spectrum is that of independent particles, without local fields or spin–orbit coupling. The free electrons' damping isn't calculated, but taken as 0.1 eV. The transitions between bands are smeared by 0.1 eV, and their lifetimes, which would smooth peaks and dips, are left out.", "A reflectance is a flat surface's at normal incidence, and the colour is that of its mirror reflection in daylight. They and ε are means over polarisations. The film is free-standing and has that mean ε, and the sunlight is AM1.5G. The sphere is far smaller than the wavelength, and a value for a range is a mean over photon energy.", "These are the figures of the magnetic order that is given, and can change much with that order. The plasma energy and colour can be far off if the moments are false.", "The lowest plasmon is taken as the first energy at which ε₁ rises through zero with an ε₂ under 2, or under 5 if that zero is sharp. The strongest peak of energy loss can lie far higher. Over 8 eV ε₁ often grazes zero, so the plasmon can be many eV wide, and another zero could have counted. Its energy hasn't been tested against measurement.", "The remaining notes are on the crystal's structure and ground state.", "r²SCAN puts the magnetic metals Cr, Fe and Co too low in energy beside many of their compounds, so one that has been made can seem unstable, most of all where that element is among its competing phases.", "r²SCAN can give a metal moments that are too large, or that the real one lacks, and can choose the wrong order."], "values": {"unscreened_plasma_energy_of_free_electrons_eV": 3.45, "least_unscreened_plasma_energy_over_polarisations_eV": 3.07, "polarisation_of_plasmon_and_onset": "along a", "lowest_plasmon_eV": 12.06, "interband_onset_eV": null, "reflectance_percent": {"450 nm": 56, "550 nm": 57, "633 nm": 56, "650 nm": 57}, "permittivity_at_633_nm": {"ε1": 11, "ε2": 30}, "interband_ε2": {"0.5 eV": 41, "0.75 eV": 36, "1 eV": 30, "1.25 eV": 27, "1.5 eV": 33, "2 eV": 30, "3 eV": 29, "5 eV": 10}, "colour_CIELAB": {"L*": 80, "a*": -1, "b*": 0, "C*": 1}, "sunlight_absorbed_by_an_opaque_piece_percent": 42, "daylight_through_a_10_nm_film_percent": 14, "width_of_hyperbolic_range_eV": 0.0, "absorption_of_a_small_sphere_in_water_um2_per_um3": {"400 to 700 nm": 8.2, "700 to 1350 nm": 3.4}, "mean_interband_ε2_from_800_to_2500_nm": 32}, "structure": {"cell": {"a": 3.031, "b": 13.263, "c": 4.305}, "sites": [["Nb", "4c", 0, 0.095, 0.25], ["Co", "4c", 0, 0.4408, 0.25], ["Pd", "4c", 0, 0.7743, 0.25]], "relaxed_in": "r²SCAN", "starting_structure": "a calculated one from the Alexandria database"}, "ground_state": {"method": "r²SCAN", "program": "dft", "energy_above_hull_meV_per_atom": 26, "magnetic_order": "antiferromagnetic"}, "notes_on_the_results": {"notes": ["The free electrons' plasma energy is 3.45 eV (3.7 along a, 3.1 along b and 3.6 along c). The plasmon is given for light polarised along a, where the crystal conducts best. That polarisation's ε₁ first rises through zero at 0.67 eV, but with an ε₂ of 41 that is too damped to count as a plasmon. The lowest zero that is sharp, or has little loss, is the plasmon at 12.06 eV.", "For light polarised along a, the ε₂ of the transitions between bands is already over 1 at 0.3 eV, the lowest energy that is looked at, so no onset is given. A clear window, in which it stays under 1 just above the plasmon, is looked for only where the plasmon lies under 5 eV.", "At 633 nm, depending on the polarisation, it reflects 58% along a, 54% along b and 58% along c, a contrast of 4 points.", "The absorption of a small sphere of it in water has no strong, clear peak between 0.5 and 5 eV, but rises to 50 μm² per μm³ by 5 eV. The sphere's plasmon needs ε₁ near −3.5 and a small ε₂.", "From 3.00 eV to 3.29 eV, ε₁ is negative for one polarisation and positive for another, and that is the widest of several such stretches. But to count as hyperbolic it has to be larger in size than ε₂ in both, and no such range is 0.05 eV wide. Within that stretch it comes nearest at 3.09 eV, where ε is −4.6 + 31i along a, 3.9 + 26i along b and −2.6 + 29i along c."]}, "run_times": {"this_property": ["r²SCAN single point with independent-particle optics (6 atoms, 1,080 k-points, 540-point k-mesh for the optics, 107 bands, k·p interpolation between the k-points, spin-polarised): 3.4 min on 4 vCPUs (AMD EPYC)."]}}